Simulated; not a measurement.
{"formula": "Ca2RuP4", "space_group": "Pbca", "property": "band gap under pressure", "method": {"name": "r²SCAN, from cells of slightly less and more volume with the shape and atoms relaxed, at 0 K", "program": "dft", "known_error": "In our tests of r²SCAN on nine mostly stiff crystals without moments, the gap's dE/d ln V was on average 1.0 eV from the measured one and its dE/dP 7 meV per GPa, though a soft crystal's error per GPa can be many times that."}, "caution": "The crystal's structure or ground state is in some doubt; see the notes after the results.", "values": {"gap_slope_with_pressure_meV_per_GPa": -18.2, "gap_slope_with_log_volume_eV": 1.62, "least_direct_gap_slope_with_log_volume_eV": 1.51, "hydrostatic_bulk_modulus_GPa": 88.9}, "structure": {"cell": {"a": 5.973, "b": 5.978, "c": 15.155}, "sites": [["Ca", "8c", 0.0044, 0.2192, 0.3368], ["Ru", "4a", 0, 0, 0], ["P", "8c", 0.0041, 0.2208, 0.1434], ["P", "8c", 0.1338, 0.1322, 0.5197]], "relaxed_in": "r²SCAN", "starting_structure": "a calculated one from the Alexandria database"}, "ground_state": {"method": "r²SCAN", "program": "dft", "energy_above_hull_meV_per_atom": 67, "band_gap_eV": 0.47, "magnetic_order": "none"}, "notes_on_the_results": {"notes": ["With 2% less and more volume (steps of 0.02 in ln V), and the shape and atoms relaxed, the pressure changes by +1.87 and −1.68 GPa, which is a bulk modulus of 88.9 GPa. Each 1% of volume changes a by 0.29%, b by 0.28% and c by 0.43%.", "The r²SCAN gap changes by −33 meV when squeezed and by +32 meV when stretched, so dE/d ln V is 1.62 eV and dE/dP is −18.2 meV per GPa.", "The least direct gap changes by −30 meV when squeezed and by +30 meV when stretched, so its dE/d ln V is 1.51 eV and its dE/dP is −16.9 meV per GPa.", "The remaining notes are on the crystal's structure and ground state.", "In r²SCAN, a gap as narrow as this crystal's is often half the real one, or less."]}, "run_times": {"this_property": ["r²SCAN relaxation in a fixed cell, 6 runs (28 atoms, 80 k-points): from 32 s (2 steps) to 65 s (6 steps) on 16 vCPUs (Intel Xeon), summing to 5.0 min.", "r²SCAN single point with band energies, 3 runs (28 atoms, bands at 27 k-points): from 19 s (50 k-points) to 21 s (48 k-points) on 16 vCPUs (Intel Xeon), summing to 60 s.", "Together these used 95 vCPU-minutes."]}}